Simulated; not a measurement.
{"formula": "BiRuO4", "space_group": "C2/c", "property": "lattice thermal conductivity", "of": {"temperature_K": 600}, "method": {"name": "the phonons' Boltzmann equation with three-phonon, four-phonon and isotope scattering but none by spins, and wave-like tunnelling between branches, on forces from r²SCAN", "program": "The DFT code, phono3py 4.13 and FourPhonon 1.3, with our own scripts for the force constants", "known_error": "In our test of r²SCAN near 300 K on 7 crystals with such strongly damped phonons, it was typically a factor of 1.4 from the measured value, and mostly too low. None of those was a metal or a magnet, or held hydrogen."}, "notes": ["The crystal is taken as perfectly ordered, and any mixing of its elements on one kind of site, as in a solid solution, would usually lower the conductivity, and greatly if their masses differ widely.", "The conductivity is a mean over directions, for the perfect lattice as it is at 0 K, whether or not that survives to this temperature.", "The force constants were fitted to the forces in 118 randomly displaced supercells, with Born charges found by perturbation theory with PBEsol+U, on the crystal as relaxed in that, with a U of 3.5 eV on Ru.", "The forces are those of the antiferromagnetic state that was calculated, at 0 K. Heat that the spins carry is left out, and so is their scattering of phonons. That scattering would lower the lattice's part, above all where the spins are disordered. In our test at 300 K, MnF₂, MnO and MnTe, and NiO and Fe₂O₃ with a U, came out at 0.7 to 1.4 times their measured conductivities, but Cr₂O₃ at 3.4 times.", "The strongest bonds set the cubic forces' share, which says little of a loosely held atom.", "The carriers' medians are weighted by the heat that each mode carries, and that of the free path needn't be the product of the other two. These medians follow whichever modes still carry the heat, so more scattering can raise them.", "Branches are counted from the lowest at each wavevector.", "The phonons' mesh has 810 wavevectors, and a listed mode's share of the heat is that of all its equivalent wavevectors together. The modes nearest Γ also stand for the longer waves that the mesh misses, so their shares, and those of the lowest frequencies, depend on the mesh. The four-phonon rates are sampled at random, so the lifetime and share of a mode that is scattered mostly that way can be far off.", "Tunnelling between branches is in the conductivity, and is left out of the shares of the heat and of the medians.", "The heat capacity and the diffusivity too are the vibrations' alone.", "Wavevectors q are in the reciprocal axes of the conventional cell.", "The vibrations are calculated without spin–orbit coupling, which can shift them with such heavy atoms.", "The remaining notes are on the crystal's structure and ground state.", "The magnetic orders were compared without spin–orbit coupling, which is strong on Ru, and can change which is lowest.", "r²SCAN can choose the wrong magnetic order, or give one to a crystal that really has none."], "caution": "Some of these results are doubtful; see the notes after them.", "values": {"conductivity_W_per_m_K": 2.7, "conductivity_by_axis_W_per_m_K": {"a": 3.1, "b": 2.2, "c": 3.3}, "principal_conductivities_W_per_m_K": [2.2, 2.3, 3.7], "isotopically_pure_conductivity_W_per_m_K": 2.7, "conductivity_in_100_nm_grains_W_per_m_K": 2.3, "conductivity_by_axis_within_one_100_nm_grain_W_per_m_K": {"a": 2.5, "b": 1.9, "c": 2.8}, "frequency_below_which_heat_is_carried_in_100_nm_grains_cm-1": {"50%": 73, "90%": 318}, "percent_of_heat_by_the_lowest_three_branches_in_100_nm_grains": 48, "lattice_thermal_diffusivity_mm2_per_s": 0.88, "isochoric_heat_capacity_MJ_per_m3_K": 3.12, "heat_carriers": {"median_free_path_nm": 5.4, "median_speed_km_per_s": 2.1, "median_lifetime_ps": 3.6, "percent_of_heat_capacity_that_carries_half_the_heat": 2.3}, "frequency_below_which_heat_is_carried_cm-1": {"50%": 58, "90%": 288}, "percent_of_heat_by_frequency_cm-1": {"0 to 50": 44, "50 to 100": 21, "100 to 150": 11, "150 to 200": 6, "200 to 250": 5, "250 to 300": 4, "300 to 350": 3, "350 to 400": 1, "400 to 450": 1, "over 450": 4}, "percent_of_heat_by_branch": {"1": 18, "2": 19, "3": 20, "4": 7, "5": 5, "6": 3, "7 to 36": 28}, "modes_that_carry_the_most_heat": [{"branch": 3, "at": "q = (0, 0, 1/9)", "equivalent_wavevectors": 2, "frequency_cm-1": 32, "speed_km_per_s": 4.8, "lifetime_ps": 28, "percent_of_heat": 3.9}, {"branch": 3, "at": "q = (1/5, 0, 0)", "equivalent_wavevectors": 2, "frequency_cm-1": 31, "speed_km_per_s": 5.3, "lifetime_ps": 24, "percent_of_heat": 3.2}, {"branch": 2, "at": "q = (1/5, 0, 0)", "equivalent_wavevectors": 2, "frequency_cm-1": 15, "speed_km_per_s": 2.9, "lifetime_ps": 60, "percent_of_heat": 2.2}, {"branch": 3, "at": "q = (0, 1/9, 0)", "equivalent_wavevectors": 2, "frequency_cm-1": 36, "speed_km_per_s": 4.5, "lifetime_ps": 13, "percent_of_heat": 1.8}, {"branch": 1, "at": "q = (1/5, 0, −1/9)", "equivalent_wavevectors": 2, "frequency_cm-1": 24, "speed_km_per_s": 3.1, "lifetime_ps": 31, "percent_of_heat": 1.7}, {"branch": 3, "at": "q = (1/5, 0, −1/9)", "equivalent_wavevectors": 2, "frequency_cm-1": 45, "speed_km_per_s": 4.8, "lifetime_ps": 12, "percent_of_heat": 1.6}, {"branch": 1, "at": "q = (1/5, 1/9, 0)", "equivalent_wavevectors": 4, "frequency_cm-1": 27, "speed_km_per_s": 2.7, "lifetime_ps": 19, "percent_of_heat": 1.5}, {"branch": 2, "at": "q = (0, 1/9, 0)", "equivalent_wavevectors": 2, "frequency_cm-1": 28, "speed_km_per_s": 3.3, "lifetime_ps": 19, "percent_of_heat": 1.4}], "heat_capacity_weighted_anharmonic_linewidth_percent_of_frequency": 4.9, "cubic_forces_at_classical_thermal_displacements_percent_of_harmonic": 21, "four_phonon_percent_of_heat_carrying_phonons_scattering": 16, "tunnelling_percent_of_conductivity": 21}, "structure": {"cell": {"a": 11.837, "b": 4.838, "c": 5.386, "beta": 105.18}, "sites": [["Bi", "4e", 0, 0.2546, 0.25], ["Ru", "4c", 0.25, 0.25, 0], ["O", "8f", 0.0964, 0.4055, 0.9605], ["O", "8f", 0.1914, 0.0446, 0.6802]], "relaxed_in": "r²SCAN", "starting_structure": "a calculated one from the Open Quantum Materials Database"}, "ground_state": {"method": "r²SCAN", "program": "dft", "energy_above_hull_meV_per_atom": 0, "magnetic_order": "antiferromagnetic"}, "notes_on_the_results": {"notes": ["The direction of the lowest principal value lies along b.", "The conductivity would be 18% higher without four-phonon scattering, and unchanged in the relaxation-time approximation.", "Our own correction for the longest sound waves, which phono3py's mesh samples poorly, gives 9% of the conductivity.", "The grains' walls are taken to scatter every phonon. The conductivity in grains includes 0.58 W/(m K) of tunnelling, which was calculated again with the walls' scattering added to the modes' widths. The values by axis within one grain include tunnelling.", "Tunnelling isn't calculated again for the mean values without four-phonon scattering and with one isotope of each element, but is held at 0.58 W/(m K).", "By the fitted force constants, the lowest optical mode at Γ is 57 cm⁻¹, moving the atoms mostly along a, with 99% of its kinetic energy on Bi; and the lowest mode of the waves that double the cell, at the zone-boundary point q = (1, 0, 0), is 26 cm⁻¹, with 79% of its kinetic energy on Bi and 13% on Ru. Under 40 cm⁻¹ the fit can be off by tens of cm⁻¹, and can hide a weak instability. A mode can be low because its atoms are heavy, so these shares needn't show which atom is held most loosely.", "At 600 K its phonons are strongly damped. Heat then also shifts their frequencies, which is left out, and can change the value by a third or more.", "A separate calculation of its harmonic spectrum, by frozen waves, found no imaginary mode at its own wavevectors.", "The remaining notes are on the crystal's structure and ground state.", "Without a U, the gap in r²SCAN of a compound with moments on an open d shell can be several times too narrow."]}, "run_times": {"this_property": ["Drawing of randomly displaced supercells: 2 s on 4 vCPUs (Intel Xeon).", "r²SCAN single point, 122 runs (spin-polarised): from 30 s (36 atoms, 40 k-points) to 1.9 min (60 atoms, 60 k-points) on 16 vCPUs (AMD EPYC), summing to 1.8 h.", "PBEsol+U single point, 7 runs (12 atoms, spin-polarised): from 7 s to 11 s (both of those: 48 k-points, light settings) on 4 vCPUs (AMD EPYC), summing to 62 s.", "PBEsol+U single point, 2 runs (12 atoms, spin-polarised): 14 s (280 k-points) and 17 s (384 k-points) on 16 vCPUs (AMD EPYC).", "PBEsol+U relaxation (12 atoms, 128 k-points, spin-polarised, 8 steps): 19 s on 16 vCPUs (AMD EPYC).", "PBEsol+U search for the lowest filling of the orbitals (12 atoms, 16 k-points, spin-polarised, light settings): 6 s on 4 vCPUs (AMD EPYC).", "PBEsol+U single point with band energies, 2 runs (12 atoms, 280 k-points, spin-polarised): 16 s (bands at 58 k-points) and 28 s (bands at 468 k-points) on 16 vCPUs (AMD EPYC).", "PBEsol+U DFPT permittivity and Born charges with their ground state (12 atoms, 280 k-points, 420-point k-mesh for the density and further k-points of its own for the field's response, spin-polarised): 5.9 min on 16 vCPUs (AMD EPYC).", "phono3py and FourPhonon, phonon Boltzmann transport with three-phonon scattering and randomly sampled four-phonon processes, after a fit of force constants to given forces (12 atoms, 810 three-phonon q-points): 6.2 min on 16 vCPUs (AMD EPYC).", "Together these used 32 vCPU-hours."]}}